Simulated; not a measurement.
{"formula": "LaNi6Ge4", "space_group": "P-6m2", "property": "optical response and colour of a metal", "method": {"name": "r²SCAN", "program": "dft", "known_error": "In our tests on 21 metals, its reflectance near 633 nm missed the measured one by 4 percentage points in the median, but by 19 to 28 in copper, TiN and AuAl₂, and in an earlier test by 38 in VN."}, "notes": ["The spectrum is that of independent particles, without local fields or spin–orbit coupling. The free electrons' damping isn't calculated, but taken as 0.1 eV. The transitions between bands are smeared by 0.1 eV, and their lifetimes, which would smooth peaks and dips, are left out.", "A reflectance is a flat surface's at normal incidence, and the colour is that of its mirror reflection in daylight. They and ε are means over polarisations. The film is free-standing and has that mean ε, and the sunlight is AM1.5G. The sphere is far smaller than the wavelength, and a value for a range is a mean over photon energy.", "r²SCAN misplaces the f levels of La, so the transitions from or to them are unreliable.", "The lowest plasmon is taken as the first energy at which ε₁ rises through zero with an ε₂ under 2, or under 5 if that zero is sharp. The strongest peak of energy loss can lie far higher. Over 8 eV ε₁ often grazes zero, so the plasmon can be many eV wide, and another zero could have counted. Its energy hasn't been tested against measurement."], "structure": {"cell": {"a": 6.785, "c": 3.859}, "sites": [["La", "1a", 0, 0, 0], ["Ni", "3j", 0.5377, 0.4623, 0], ["Ni", "3k", 0.2081, 0.7919, 0.5], ["Ge", "1c", "1/3", "2/3", 0], ["Ge", "3k", 0.8031, 0.1969, 0.5]], "relaxed_in": "r²SCAN", "starting_structure": "a calculated one from the Alexandria database"}, "values": {"unscreened_plasma_energy_of_free_electrons_eV": 3.23, "least_unscreened_plasma_energy_over_polarisations_eV": 2.86, "polarisation_of_plasmon_and_onset": "along c", "lowest_plasmon_eV": 16.15, "interband_onset_eV": null, "reflectance_percent": {"450 nm": 44, "550 nm": 47, "633 nm": 53, "650 nm": 54}, "permittivity_at_633_nm": {"ε1": -0.79, "ε2": 18}, "interband_ε2": {"0.5 eV": 78, "0.75 eV": 42, "1 eV": 27, "1.25 eV": 21, "1.5 eV": 21, "2 eV": 18, "3 eV": 13, "5 eV": 10}, "plasmonic_quality_−ε1/ε2_at_633_nm": 0.04, "colour_CIELAB": {"L*": 75, "a*": 4, "b*": 5, "C*": 6}, "sunlight_absorbed_by_an_opaque_piece_percent": 45, "daylight_through_a_10_nm_film_percent": 30, "width_of_hyperbolic_range_eV": 0.0, "absorption_of_a_small_sphere_in_water_um2_per_um3": {"400 to 700 nm": 16, "700 to 1350 nm": 6.0}, "mean_interband_ε2_from_800_to_2500_nm": 34}, "ground_state": {"method": "r²SCAN", "program": "dft", "energy_above_hull_meV_per_atom": 42, "magnetic_order": "none"}, "notes_on_the_results": {"notes": ["The free electrons' plasma energy is 3.23 eV (2.9 across c and 3.9 along c). The plasmon is given for light polarised along c, where the crystal conducts best. That polarisation's ε₁ first rises through zero at 1.38 eV, but with an ε₂ of 21 that is too damped to count as a plasmon. The lowest zero that is sharp, or has little loss, is the plasmon at 16.15 eV.", "For light polarised along c, the ε₂ of the transitions between bands is already over 1 at 0.3 eV, the lowest energy that is looked at, so no onset is given. A clear window, in which it stays under 1 just above the plasmon, is looked for only where the plasmon lies under 5 eV.", "At 633 nm, depending on the polarisation, it reflects 54% across c and 51% along c, a contrast of 3 points.", "The absorption of a small sphere of it in water has no strong, clear peak between 0.5 and 5 eV, but rises to 46 μm² per μm³ by 5 eV. The sphere's plasmon needs ε₁ near −3.5 and a small ε₂.", "From 4.35 eV to 5.48 eV, ε₁ is negative for one polarisation and positive for another, and that is the widest of several such stretches. But to count as hyperbolic it has to be larger in size than ε₂ in both, and no such range is 0.05 eV wide. Within that stretch it comes nearest at 5.28 eV, where ε is 1.5 + 10i across c and −2.5 + 8.4i along c."]}, "run_times": {"this_property": ["r²SCAN single point with independent-particle optics (11 atoms, 539 k-points, 181 bands, k·p interpolation between the k-points): 3.0 min on 4 vCPUs (AMD EPYC)."]}}